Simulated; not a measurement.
{"material": "amorphous Ba₀.₇Zr₀.₃O₁.₃ on GaN", "family": "amorphous insulators on GaN and silicon carbide", "design": {"channel": "GaN", "host": "Ba", "guest": "Zr", "share": 0.3, "nitrogen": 0}, "what": "one periodic stack of amorphous Ba₀.₇Zr₀.₃O₁.₃ and GaN(0001), with two interfaces", "formula": "Ba30Ga120Zr13H18N120O65", "method": "Quenched from the melt with the learned potential PET-MAD, and partly relaxed in r²SCAN with the channel's inner planes held. The barriers use this stack's line-up, HSE06 edges for the channel, and dielectric-dependent PBE0 edges for the vibrating glass. The channel is two mirrored halves, whose backs are capped with hydrogen and face each other across a gap.", "check_against_measurements": {"summary": "Barriers for holes were compared with 18 photoemission values from three groups, mostly of simple oxides on GaN. A change of insulator within one group's values was 0.63 eV off, against 1.03 eV for predicting no change, but among the metal oxides alone it was hardly better than predicting no change. Barriers for electrons failed the same check (1.6 eV off, no better than no change), and oxynitrides, the interface's own dipole and the other properties are unchecked.", "properties": {"barrier for holes": {"bar": "missed, with an error in a change of 0.63 eV, where 0.5 was allowed and predicting no change gives 1.03", "least_change_taken_as_resolved": "0.65 eV"}}, "failed": {"barrier for electrons": "an error in a change of 1.63 eV, against a bar of 0.50 and 1.60 for predicting no change"}}, "known_limit": "Against 12 measured cases on GaN and SiC, ten of this method's conduction edges were within about 0.8 eV, as often high as low. MgO's was about 3 eV too low, and that of an oxide of Al and Ti 1.5 eV too high. So a change in the barrier for electrons between insulators was no better than predicting none.", "caveats": ["By our own rule, a cell is partly crystallised if its cations' strongest Bragg peak is over half a perfect crystal's. Glassy ones have 0.15 to 0.4 of it, and some lie between.", "The hybrid's gaps of these glasses can miss those of real films by about 2 eV either way. Silica's is 9.9 eV against a measured 8.9 (Afanas'ev and Stesmans, 2000), and MgO's barriers on GaN are 2.3 eV for holes and 0.1 for electrons, against a measured 1.2 and 2.8 (Supardan and colleagues, 2019)."], "quench_ps": 13.8, "partly_crystallised": false, "strongest_bragg_peak_of_the_cations": 0.21, "barriers_ev": {"electrons": 1.203, "holes": 0.526}, "r2scan_gap_at_one_k_point_ev": 2.006, "largest_force_left_ev_angstrom": 0.108, "structure_from_learned_potential": {"lattice_angstrom": [[9.567, 5.524, 0.0], [-9.567, 5.524, 0.0], [0.0, 0.0, 51.967]], "sites_fractional": [["Ga", 0.0065, 0.5005, 0.5303], ["Ga", 0.1669, 0.8353, 0.5425], ["Ga", 0.997, 0.0017, 0.5415], ["Ga", 0.1713, 0.3297, 0.5362], ["Ga", 0.3358, 0.6715, 0.5382], ["Ga", 0.3277, 0.1599, 0.542], ["Ga", 0.4976, 0.4996, 0.5413], ["Ga", 0.6679, 0.84, 0.542], ["Ga", 0.5049, 0.0062, 0.5425], ["Ga", 0.6793, 0.3555, 0.5394], ["Ga", 0.8251, 0.6486, 0.5402], ["Ga", 0.8326, 0.1679, 0.5409], ["N", 0.1689, 0.6724, 0.5269], ["N", 0.3343, 0.9971, 0.5286], ["N", 0.1661, 0.1599, 0.5264], ["N", 0.3357, 0.5035, 0.5266], ["N", 0.5027, 0.8387, 0.5279], ["N", 0.4991, 0.3326, 0.5293], ["N", 0.6669, 0.6676, 0.5294], ["N", 0.8331, 0.0028, 0.5277], ["N", 0.6705, 0.1788, 0.5291], ["N", 0.843, 0.5029, 0.5234], ["N", 0.9932, 0.8274, 0.5303], ["N", 0.0017, 0.3309, 0.5267], ["Ga", 0.1697, 0.6709, 0.4888], ["Ga", 0.3341, 0.9999, 0.491], ["Ga", 0.1668, 0.164, 0.4896], ["Ga", 0.3348, 0.5011, 0.4894], ["Ga", 0.5017, 0.8355, 0.4904], ["Ga", 0.4986, 0.3325, 0.4908], ["Ga", 0.6663, 0.6674, 0.4909], ["Ga", 0.8334, 0.9997, 0.4904], ["Ga", 0.6667, 0.1679, 0.4909], ["Ga", 0.8321, 0.5002, 0.4871], ["Ga", 0.9993, 0.8327, 0.4913], ["Ga", 0.9993, 0.3299, 0.4886], ["N", 0.0, 0.5, 0.4776], ["N", 0.1667, 0.8333, 0.4776], ["N", 0.0, 0.0, 0.4776], ["N", 0.1667, 0.3333, 0.4776], ["N", 0.3333, 0.6667, 0.4776], ["N", 0.3333, 0.1667, 0.4776], ["N", 0.5, 0.5, 0.4776], ["N", 0.6667, 0.8333, 0.4776], ["N", 0.5, 0.0, 0.4776], ["N", 0.6667, 0.3333, 0.4776], ["N", 0.8333, 0.6667, 0.4776], ["N", 0.8333, 0.1667, 0.4776], ["Ga", 0.0, 0.5, 0.44], ["Ga", 0.1667, 0.8333, 0.44], ["Ga", 0.0, 0.0, 0.44], ["Ga", 0.1667, 0.3333, 0.44], ["Ga", 0.3333, 0.6667, 0.44], ["Ga", 0.3333, 0.1667, 0.44], ["Ga", 0.5, 0.5, 0.44], ["Ga", 0.6667, 0.8333, 0.44], ["Ga", 0.5, 0.0, 0.44], ["Ga", 0.6667, 0.3333, 0.44], ["Ga", 0.8333, 0.6667, 0.44], ["Ga", 0.8333, 0.1667, 0.44], ["N", 0.1667, 0.6667, 0.4276], ["N", 0.3333, 1.0, 0.4276], ["N", 0.1667, 0.1667, 0.4276], ["N", 0.3333, 0.5, 0.4276], ["N", 0.5, 0.8333, 0.4276], ["N", 0.5, 0.3333, 0.4276], ["N", 0.6667, 0.6667, 0.4276], ["N", 0.8333, 1.0, 0.4276], ["N", 0.6667, 0.1667, 0.4276], ["N", 0.8333, 0.5, 0.4276], ["N", 0.0, 0.8333, 0.4276], ["N", 1.0, 0.3333, 0.4276], ["Ga", 0.1667, 0.6667, 0.39], ["Ga", 0.3333, 1.0, 0.39], ["Ga", 0.1667, 0.1667, 0.39], ["Ga", 0.3333, 0.5, 0.39], ["Ga", 0.5, 0.8333, 0.39], ["Ga", 0.5, 0.3333, 0.39], ["Ga", 0.6667, 0.6667, 0.39], ["Ga", 0.8333, 1.0, 0.39], ["Ga", 0.6667, 0.1667, 0.39], ["Ga", 0.8333, 0.5, 0.39], ["Ga", 0.0, 0.8333, 0.39], ["Ga", 1.0, 0.3333, 0.39], ["N", 0.0, 0.5, 0.3777], ["N", 0.1667, 0.8333, 0.3777], ["N", 0.0, 0.0, 0.3777], ["N", 0.1667, 0.3333, 0.3777], ["N", 0.3333, 0.6667, 0.3777], ["N", 0.3333, 0.1667, 0.3777], ["N", 0.5, 0.5, 0.3777], ["N", 0.6667, 0.8333, 0.3777], ["N", 0.5, 0.0, 0.3777], ["N", 0.6667, 0.3333, 0.3777], ["N", 0.8333, 0.6667, 0.3777], ["N", 0.8333, 0.1667, 0.3777], ["Ga", 0.0, 0.5, 0.34], ["Ga", 0.1667, 0.8333, 0.34], ["Ga", 0.0, 0.0, 0.34], ["Ga", 0.1667, 0.3333, 0.34], ["Ga", 0.3333, 0.6667, 0.34], ["Ga", 0.3333, 0.1667, 0.34], ["Ga", 0.5, 0.5, 0.34], ["Ga", 0.6667, 0.8333, 0.34], ["Ga", 0.5, 0.0, 0.34], ["Ga", 0.6667, 0.3333, 0.34], ["Ga", 0.8333, 0.6667, 0.34], ["Ga", 0.8333, 0.1667, 0.34], ["N", 0.1667, 0.6667, 0.3277], ["N", 0.3333, 1.0, 0.3277], ["N", 0.1667, 0.1667, 0.3277], ["N", 0.3333, 0.5, 0.3277], ["N", 0.5, 0.8333, 0.3277], ["N", 0.5, 0.3333, 0.3277], ["N", 0.6667, 0.6667, 0.3277], ["N", 0.8333, 1.0, 0.3277], ["N", 0.6667, 0.1667, 0.3277], ["N", 0.8333, 0.5, 0.3277], ["N", 0.0, 0.8333, 0.3277], ["N", 1.0, 0.3333, 0.3277], ["H", 0.3333, 1.0, 0.3081], ["H", 0.1667, 0.1667, 0.3081], ["H", 0.3333, 0.5, 0.3081], ["H", 0.5, 0.8333, 0.3081], ["H", 0.6667, 0.6667, 0.3081], ["H", 0.6667, 0.1667, 0.3081], ["H", 0.8333, 0.5, 0.3081], ["H", 0.0, 0.8333, 0.3081], ["H", 1.0, 0.3333, 0.3081], ["Ga", 0.006, 0.5009, 0.0093], ["Ga", 0.1628, 0.8349, 0.998], ["Ga", 0.9883, 0.9956, 0.9975], ["Ga", 0.1759, 0.3304, 0.9959], ["Ga", 0.3359, 0.6694, 0.9976], ["Ga", 0.3378, 0.1689, 0.9999], ["Ga", 0.5166, 0.5006, 0.004], ["Ga", 0.659, 0.8267, 0.9999], ["Ga", 0.4952, 0.9978, 0.9984], ["Ga", 0.6644, 0.3487, 0.0021], ["Ga", 0.8161, 0.6505, 0.0003], ["Ga", 0.8291, 0.179, 0.9979], ["N", 0.1707, 0.6711, 0.0123], ["N", 0.3294, 0.9979, 0.0119], ["N", 0.1631, 0.1614, 0.0108], ["N", 0.3411, 0.5013, 0.01], ["N", 0.4962, 0.8336, 0.0123], ["N", 0.4952, 0.3297, 0.0157], ["N", 0.6695, 0.6718, 0.0152], ["N", 0.825, 0.0052, 0.0107], ["N", 0.6598, 0.1732, 0.0111], ["N", 0.8398, 0.5003, 0.0145], ["N", 0.9892, 0.8248, 0.01], ["N", 0.0077, 0.3332, 0.0115], ["Ga", 0.1708, 0.6711, 0.0505], ["Ga", 0.3336, 0.0002, 0.0493], ["Ga", 0.1662, 0.1658, 0.0487], ["Ga", 0.3335, 0.5001, 0.0489], ["Ga", 0.4998, 0.8337, 0.0495], ["Ga", 0.4985, 0.3319, 0.0519], ["Ga", 0.6675, 0.6683, 0.0516], ["Ga", 0.8322, 0.0004, 0.0487], ["Ga", 0.6651, 0.1665, 0.0492], ["Ga", 0.8323, 0.5004, 0.0519], ["Ga", 0.9988, 0.8327, 0.0486], ["Ga", 0.0009, 0.3294, 0.0502], ["N", 0.0, 0.5, 0.0623], ["N", 0.1667, 0.8333, 0.0623], ["N", 0.0, 0.0, 0.0623], ["N", 0.1667, 0.3333, 0.0623], ["N", 0.3333, 0.6667, 0.0623], ["N", 0.3333, 0.1667, 0.0623], ["N", 0.5, 0.5, 0.0623], ["N", 0.6667, 0.8333, 0.0623], ["N", 0.5, 0.0, 0.0623], ["N", 0.6667, 0.3333, 0.0623], ["N", 0.8333, 0.6667, 0.0623], ["N", 0.8333, 0.1667, 0.0623], ["Ga", 0.0, 0.5, 0.1], ["Ga", 0.1667, 0.8333, 0.1], ["Ga", 0.0, 0.0, 0.1], ["Ga", 0.1667, 0.3333, 0.1], ["Ga", 0.3333, 0.6667, 0.1], ["Ga", 0.3333, 0.1667, 0.1], ["Ga", 0.5, 0.5, 0.1], ["Ga", 0.6667, 0.8333, 0.1], ["Ga", 0.5, 0.0, 0.1], ["Ga", 0.6667, 0.3333, 0.1], ["Ga", 0.8333, 0.6667, 0.1], ["Ga", 0.8333, 0.1667, 0.1], ["N", 0.1667, 0.6667, 0.1123], ["N", 0.3333, 1.0, 0.1123], ["N", 0.1667, 0.1667, 0.1123], ["N", 0.3333, 0.5, 0.1123], ["N", 0.5, 0.8333, 0.1123], ["N", 0.5, 0.3333, 0.1123], ["N", 0.6667, 0.6667, 0.1123], ["N", 0.8333, 1.0, 0.1123], ["N", 0.6667, 0.1667, 0.1123], ["N", 0.8333, 0.5, 0.1123], ["N", 0.0, 0.8333, 0.1123], ["N", 1.0, 0.3333, 0.1123], ["Ga", 0.1667, 0.6667, 0.1499], ["Ga", 0.3333, 1.0, 0.1499], ["Ga", 0.1667, 0.1667, 0.1499], ["Ga", 0.3333, 0.5, 0.1499], ["Ga", 0.5, 0.8333, 0.1499], ["Ga", 0.5, 0.3333, 0.1499], ["Ga", 0.6667, 0.6667, 0.1499], ["Ga", 0.8333, 1.0, 0.1499], ["Ga", 0.6667, 0.1667, 0.1499], ["Ga", 0.8333, 0.5, 0.1499], ["Ga", 0.0, 0.8333, 0.1499], ["Ga", 1.0, 0.3333, 0.1499], ["N", 0.0, 0.5, 0.1622], ["N", 0.1667, 0.8333, 0.1622], ["N", 0.0, 0.0, 0.1622], ["N", 0.1667, 0.3333, 0.1622], ["N", 0.3333, 0.6667, 0.1622], ["N", 0.3333, 0.1667, 0.1622], ["N", 0.5, 0.5, 0.1622], ["N", 0.6667, 0.8333, 0.1622], ["N", 0.5, 0.0, 0.1622], ["N", 0.6667, 0.3333, 0.1622], ["N", 0.8333, 0.6667, 0.1622], ["N", 0.8333, 0.1667, 0.1622], ["Ga", 0.0, 0.5, 0.1999], ["Ga", 0.1667, 0.8333, 0.1999], ["Ga", 0.0, 0.0, 0.1999], ["Ga", 0.1667, 0.3333, 0.1999], ["Ga", 0.3333, 0.6667, 0.1999], ["Ga", 0.3333, 0.1667, 0.1999], ["Ga", 0.5, 0.5, 0.1999], ["Ga", 0.6667, 0.8333, 0.1999], ["Ga", 0.5, 0.0, 0.1999], ["Ga", 0.6667, 0.3333, 0.1999], ["Ga", 0.8333, 0.6667, 0.1999], ["Ga", 0.8333, 0.1667, 0.1999], ["N", 0.1667, 0.6667, 0.2122], ["N", 0.3333, 1.0, 0.2122], ["N", 0.1667, 0.1667, 0.2122], ["N", 0.3333, 0.5, 0.2122], ["N", 0.5, 0.8333, 0.2122], ["N", 0.5, 0.3333, 0.2122], ["N", 0.6667, 0.6667, 0.2122], ["N", 0.8333, 1.0, 0.2122], ["N", 0.6667, 0.1667, 0.2122], ["N", 0.8333, 0.5, 0.2122], ["N", 0.0, 0.8333, 0.2122], ["N", 1.0, 0.3333, 0.2122], ["H", 0.3333, 1.0, 0.2319], ["H", 0.1667, 0.1667, 0.2319], ["H", 0.3333, 0.5, 0.2319], ["H", 0.5, 0.8333, 0.2319], ["H", 0.6667, 0.6667, 0.2319], ["H", 0.6667, 0.1667, 0.2319], ["H", 0.8333, 0.5, 0.2319], ["H", 0.0, 0.8333, 0.2319], ["H", 1.0, 0.3333, 0.2319], ["O", 0.6268, 0.7643, 0.9669], ["Zr", 0.0696, 0.3445, 0.7817], ["Ba", 0.9409, 0.8291, 0.8766], ["O", 0.8006, 0.9897, 0.6979], ["O", 0.1859, 0.7522, 0.8566], ["O", 0.1844, 0.6652, 0.9143], ["Zr", 0.8475, 0.8321, 0.7109], ["O", 0.3066, 0.6625, 0.9626], ["Ba", 0.4545, 0.5571, 0.9437], ["O", 0.5891, 0.1595, 0.7521], ["O", 0.1054, 0.4154, 0.6089], ["O", 0.5309, 0.8398, 0.8522], ["O", 0.9596, 0.8131, 0.6147], ["Ba", 0.5349, 0.2571, 0.6006], ["O", 0.9292, 0.3765, 0.8948], ["O", 0.6489, 0.8674, 0.6305], ["O", 0.1556, 0.8243, 0.578], ["Zr", 0.6945, 0.0243, 0.6037], ["O", 0.2532, 0.464, 0.7664], ["O", 0.0777, 0.8974, 0.799], ["O", 0.9665, 0.9898, 0.963], ["O", 0.9372, 0.9643, 0.7454], ["O", 0.1781, 0.8418, 0.963], ["Ba", 0.7722, 0.4942, 0.671], ["Ba", 0.4682, 0.4179, 0.8594], ["O", 0.6513, 0.7381, 0.7309], ["O", 0.5776, 0.2804, 0.8918], ["O", 0.9421, 0.2681, 0.7526], ["O", 0.5469, 0.6168, 0.8939], ["O", 0.0211, 0.4707, 0.7997], ["Ba", 0.9858, 0.5923, 0.6033], ["O", 0.9074, 0.5761, 0.8708], ["Zr", 0.7538, 0.3584, 0.8723], ["Ba", 0.7565, 0.9897, 0.9433], ["Zr", 0.0946, 0.5836, 0.8805], ["O", 0.4924, 0.9783, 0.9629], ["O", 0.4173, 0.0708, 0.6953], ["Zr", 0.1381, 0.9799, 0.601], ["O", 0.6703, 0.8616, 0.5768], ["Ba", 0.183, 0.0927, 0.9394], ["Zr", 0.4849, 0.1987, 0.7255], ["O", 0.3915, 0.2129, 0.9664], ["O", 0.1815, 0.3231, 0.5708], ["O", 0.0573, 0.9665, 0.6957], ["Ba", 0.7224, 0.0159, 0.7466], ["O", 0.6738, 0.413, 0.8417], ["Ba", 0.6318, 0.2306, 0.8071], ["Zr", 0.1593, 0.0749, 0.8185], ["Ba", 0.2667, 0.6398, 0.8223], ["O", 0.5657, 0.4191, 0.6412], ["O", 0.3229, 0.2005, 0.7431], ["Zr", 0.026, 0.2085, 0.5979], ["Zr", 0.5919, 0.8084, 0.8876], ["O", 0.3665, 0.183, 0.8161], ["O", 0.7475, 0.2077, 0.8504], ["Ba", 0.1408, 0.9252, 0.7497], ["O", 0.8737, 0.1356, 0.6247], ["O", 0.3071, 0.1265, 0.5766], ["O", 0.7492, 0.4998, 0.5682], ["O", 0.7943, 0.784, 0.8358], ["Ba", 0.341, 0.2213, 0.6605], ["O", 0.1204, 0.0609, 0.8558], ["O", 0.6572, 0.8837, 0.7923], ["O", 0.785, 0.7237, 0.6769], ["O", 0.4836, 0.5884, 0.819], ["O", 0.6715, 0.4952, 0.978], ["Ba", 0.398, 0.9919, 0.8731], ["O", 0.4967, 0.8593, 0.9132], ["Ba", 0.9728, 0.2116, 0.8617], ["Zr", 0.3227, 0.8361, 0.9396], ["O", 0.8475, 0.1775, 0.5761], ["Ba", 0.6881, 0.6842, 0.6036], ["Ba", 0.5875, 0.9889, 0.6723], ["O", 0.3269, 0.9897, 0.9174], ["Ba", 0.9004, 0.6151, 0.8205], ["O", 0.6333, 0.3768, 0.7125], ["Ba", 0.7818, 0.7458, 0.7722], ["Ba", 0.366, 0.8414, 0.6103], ["Ba", 0.1729, 0.8311, 0.6747], ["Ba", 0.5269, 0.6274, 0.6643], ["O", 0.4763, 0.4993, 0.5765], ["O", 0.1, 0.2134, 0.8061], ["O", 0.3672, 0.7333, 0.6826], ["Ba", 0.3852, 0.6005, 0.7231], ["O", 0.19, 0.3426, 0.9607], ["O", 0.007, 0.0299, 0.5766], ["O", 0.3048, 0.6582, 0.5733], ["O", 0.919, 0.7091, 0.7312], ["Zr", 0.3068, 0.5041, 0.5916], ["Ba", 0.8313, 0.4486, 0.7457], ["Ba", 0.1606, 0.4757, 0.6565], ["O", 0.5347, 0.0242, 0.5772], ["O", 0.3789, 0.5883, 0.6251], ["Ba", 0.434, 0.3894, 0.7825], ["O", 0.7934, 0.9366, 0.8932], ["O", 0.5897, 0.088, 0.6265], ["Ba", 0.5816, 0.218, 0.9404], ["O", 0.1667, 0.4796, 0.8599], ["O", 0.2918, 0.3973, 0.6892], ["O", 0.26, 0.9811, 0.6306], ["O", 0.1363, 0.1495, 0.622], ["Ba", 0.0459, 0.4441, 0.9449], ["Zr", 0.6267, 0.7857, 0.8245], ["Ba", 0.0979, 0.1945, 0.719], ["O", 0.7102, 0.4788, 0.783], ["O", 0.8217, 0.2294, 0.9643], ["O", 0.0222, 0.5953, 0.6511], ["Ba", 0.9138, 0.9651, 0.6518]]}, "structure_after_r2scan": {"lattice_angstrom": [[9.567, 5.524, 0.0], [-9.567, 5.524, 0.0], [0.0, 0.0, 51.967]], "sites_fractional": [["Ga", 0.0063, 0.5002, 0.5308], ["Ga", 0.1673, 0.8356, 0.5426], ["Ga", 0.9975, 0.0022, 0.5417], ["Ga", 0.1716, 0.3297, 0.5365], ["Ga", 0.3358, 0.6714, 0.5385], ["Ga", 0.3279, 0.1596, 0.5423], ["Ga", 0.4976, 0.4996, 0.5412], ["Ga", 0.6683, 0.84, 0.5421], ["Ga", 0.5051, 0.0056, 0.5427], ["Ga", 0.6794, 0.3548, 0.5394], ["Ga", 0.8258, 0.6491, 0.5402], ["Ga", 0.833, 0.1676, 0.5412], ["N", 0.1688, 0.6722, 0.5269], ["N", 0.3347, 0.9973, 0.5286], ["N", 0.1668, 0.1603, 0.5265], ["N", 0.3356, 0.5035, 0.5265], ["N", 0.5029, 0.8384, 0.5279], ["N", 0.4997, 0.3327, 0.5292], ["N", 0.6672, 0.6676, 0.5293], ["N", 0.8336, 0.0031, 0.5278], ["N", 0.671, 0.1783, 0.5291], ["N", 0.8429, 0.5029, 0.5235], ["N", 0.9939, 0.8282, 0.5302], ["N", 0.0018, 0.3308, 0.5268], ["Ga", 0.1696, 0.6709, 0.4891], ["Ga", 0.3342, 0.9999, 0.4911], ["Ga", 0.1669, 0.1641, 0.4898], ["Ga", 0.3347, 0.5011, 0.4896], ["Ga", 0.5017, 0.8354, 0.4906], ["Ga", 0.4985, 0.3324, 0.4909], ["Ga", 0.6664, 0.6676, 0.491], ["Ga", 0.8335, 0.9998, 0.4906], ["Ga", 0.6667, 0.1678, 0.491], ["Ga", 0.8324, 0.5003, 0.4872], ["Ga", 0.9992, 0.8329, 0.4915], ["Ga", 0.9993, 0.3299, 0.4889], ["N", 0.0, 0.5, 0.4776], ["N", 0.1667, 0.8333, 0.4776], ["N", 0.0, 0.0, 0.4776], ["N", 0.1667, 0.3333, 0.4776], ["N", 0.3333, 0.6667, 0.4776], ["N", 0.3333, 0.1667, 0.4776], ["N", 0.5, 0.5, 0.4776], ["N", 0.6667, 0.8333, 0.4776], ["N", 0.5, 0.0, 0.4776], ["N", 0.6667, 0.3333, 0.4776], ["N", 0.8333, 0.6667, 0.4776], ["N", 0.8333, 0.1667, 0.4776], ["Ga", 0.0, 0.5, 0.44], ["Ga", 0.1667, 0.8333, 0.44], ["Ga", 0.0, 0.0, 0.44], ["Ga", 0.1667, 0.3333, 0.44], ["Ga", 0.3333, 0.6667, 0.44], ["Ga", 0.3333, 0.1667, 0.44], ["Ga", 0.5, 0.5, 0.44], ["Ga", 0.6667, 0.8333, 0.44], ["Ga", 0.5, 0.0, 0.44], ["Ga", 0.6667, 0.3333, 0.44], ["Ga", 0.8333, 0.6667, 0.44], ["Ga", 0.8333, 0.1667, 0.44], ["N", 0.1667, 0.6667, 0.4276], ["N", 0.3333, 1.0, 0.4276], ["N", 0.1667, 0.1667, 0.4276], ["N", 0.3333, 0.5, 0.4276], ["N", 0.5, 0.8333, 0.4276], ["N", 0.5, 0.3333, 0.4276], ["N", 0.6667, 0.6667, 0.4276], ["N", 0.8333, 1.0, 0.4276], ["N", 0.6667, 0.1667, 0.4276], ["N", 0.8333, 0.5, 0.4276], ["N", 0.0, 0.8333, 0.4276], ["N", 1.0, 0.3333, 0.4276], ["Ga", 0.1667, 0.6667, 0.39], ["Ga", 0.3333, 1.0, 0.39], ["Ga", 0.1667, 0.1667, 0.39], ["Ga", 0.3333, 0.5, 0.39], ["Ga", 0.5, 0.8333, 0.39], ["Ga", 0.5, 0.3333, 0.39], ["Ga", 0.6667, 0.6667, 0.39], ["Ga", 0.8333, 1.0, 0.39], ["Ga", 0.6667, 0.1667, 0.39], ["Ga", 0.8333, 0.5, 0.39], ["Ga", 0.0, 0.8333, 0.39], ["Ga", 1.0, 0.3333, 0.39], ["N", 0.0, 0.5, 0.3777], ["N", 0.1667, 0.8333, 0.3777], ["N", 0.0, 0.0, 0.3777], ["N", 0.1667, 0.3333, 0.3777], ["N", 0.3333, 0.6667, 0.3777], ["N", 0.3333, 0.1667, 0.3777], ["N", 0.5, 0.5, 0.3777], ["N", 0.6667, 0.8333, 0.3777], ["N", 0.5, 0.0, 0.3777], ["N", 0.6667, 0.3333, 0.3777], ["N", 0.8333, 0.6667, 0.3777], ["N", 0.8333, 0.1667, 0.3777], ["Ga", 0.0, 0.5, 0.34], ["Ga", 0.1667, 0.8333, 0.34], ["Ga", 0.0, 0.0, 0.34], ["Ga", 0.1667, 0.3333, 0.34], ["Ga", 0.3333, 0.6667, 0.34], ["Ga", 0.3333, 0.1667, 0.34], ["Ga", 0.5, 0.5, 0.34], ["Ga", 0.6667, 0.8333, 0.34], ["Ga", 0.5, 0.0, 0.34], ["Ga", 0.6667, 0.3333, 0.34], ["Ga", 0.8333, 0.6667, 0.34], ["Ga", 0.8333, 0.1667, 0.34], ["N", 0.1667, 0.6667, 0.3277], ["N", 0.3333, 1.0, 0.3277], ["N", 0.1667, 0.1667, 0.3277], ["N", 0.3333, 0.5, 0.3277], ["N", 0.5, 0.8333, 0.3277], ["N", 0.5, 0.3333, 0.3277], ["N", 0.6667, 0.6667, 0.3277], ["N", 0.8333, 1.0, 0.3277], ["N", 0.6667, 0.1667, 0.3277], ["N", 0.8333, 0.5, 0.3277], ["N", 0.0, 0.8333, 0.3277], ["N", 1.0, 0.3333, 0.3277], ["H", 0.3333, 1.0, 0.3081], ["H", 0.1667, 0.1667, 0.3081], ["H", 0.3333, 0.5, 0.3081], ["H", 0.5, 0.8333, 0.3081], ["H", 0.6667, 0.6667, 0.3081], ["H", 0.6667, 0.1667, 0.3081], ["H", 0.8333, 0.5, 0.3081], ["H", 0.0, 0.8333, 0.3081], ["H", 1.0, 0.3333, 0.3081], ["Ga", 0.0056, 0.5001, 0.0089], ["Ga", 0.1627, 0.8331, 0.9979], ["Ga", 0.9877, 0.9941, 0.9977], ["Ga", 0.1751, 0.3282, 0.996], ["Ga", 0.3349, 0.6663, 0.9978], ["Ga", 0.3372, 0.1672, 0.9997], ["Ga", 0.5183, 0.4998, 0.0031], ["Ga", 0.657, 0.8232, 0.0], ["Ga", 0.4939, 0.9947, 0.9983], ["Ga", 0.6626, 0.3465, 0.0019], ["Ga", 0.8161, 0.6511, 0.0005], ["Ga", 0.827, 0.1751, 0.9978], ["N", 0.1703, 0.6698, 0.0124], ["N", 0.3291, 0.9963, 0.0119], ["N", 0.1627, 0.1597, 0.0109], ["N", 0.3413, 0.4991, 0.01], ["N", 0.495, 0.8313, 0.0124], ["N", 0.4941, 0.328, 0.0156], ["N", 0.6695, 0.6704, 0.0156], ["N", 0.8235, 0.0026, 0.0107], ["N", 0.6587, 0.1714, 0.011], ["N", 0.8387, 0.499, 0.0141], ["N", 0.9899, 0.8241, 0.0102], ["N", 0.0062, 0.3316, 0.0113], ["Ga", 0.1707, 0.671, 0.0504], ["Ga", 0.3335, 0.0, 0.0492], ["Ga", 0.1663, 0.1655, 0.0487], ["Ga", 0.334, 0.4998, 0.0487], ["Ga", 0.4996, 0.8334, 0.0495], ["Ga", 0.4983, 0.3319, 0.0517], ["Ga", 0.6672, 0.668, 0.0517], ["Ga", 0.8317, 1.0, 0.0487], ["Ga", 0.6647, 0.1662, 0.049], ["Ga", 0.8322, 0.5003, 0.0517], ["Ga", 0.9988, 0.8326, 0.0486], ["Ga", 0.0009, 0.3292, 0.05], ["N", 0.0, 0.5, 0.0623], ["N", 0.1667, 0.8333, 0.0623], ["N", 0.0, 0.0, 0.0623], ["N", 0.1667, 0.3333, 0.0623], ["N", 0.3333, 0.6667, 0.0623], ["N", 0.3333, 0.1667, 0.0623], ["N", 0.5, 0.5, 0.0623], ["N", 0.6667, 0.8333, 0.0623], ["N", 0.5, 0.0, 0.0623], ["N", 0.6667, 0.3333, 0.0623], ["N", 0.8333, 0.6667, 0.0623], ["N", 0.8333, 0.1667, 0.0623], ["Ga", 0.0, 0.5, 0.1], ["Ga", 0.1667, 0.8333, 0.1], ["Ga", 0.0, 0.0, 0.1], ["Ga", 0.1667, 0.3333, 0.1], ["Ga", 0.3333, 0.6667, 0.1], ["Ga", 0.3333, 0.1667, 0.1], ["Ga", 0.5, 0.5, 0.1], ["Ga", 0.6667, 0.8333, 0.1], ["Ga", 0.5, 0.0, 0.1], ["Ga", 0.6667, 0.3333, 0.1], ["Ga", 0.8333, 0.6667, 0.1], ["Ga", 0.8333, 0.1667, 0.1], ["N", 0.1667, 0.6667, 0.1123], ["N", 0.3333, 1.0, 0.1123], ["N", 0.1667, 0.1667, 0.1123], ["N", 0.3333, 0.5, 0.1123], ["N", 0.5, 0.8333, 0.1123], ["N", 0.5, 0.3333, 0.1123], ["N", 0.6667, 0.6667, 0.1123], ["N", 0.8333, 1.0, 0.1123], ["N", 0.6667, 0.1667, 0.1123], ["N", 0.8333, 0.5, 0.1123], ["N", 0.0, 0.8333, 0.1123], ["N", 1.0, 0.3333, 0.1123], ["Ga", 0.1667, 0.6667, 0.1499], ["Ga", 0.3333, 1.0, 0.1499], ["Ga", 0.1667, 0.1667, 0.1499], ["Ga", 0.3333, 0.5, 0.1499], ["Ga", 0.5, 0.8333, 0.1499], ["Ga", 0.5, 0.3333, 0.1499], ["Ga", 0.6667, 0.6667, 0.1499], ["Ga", 0.8333, 1.0, 0.1499], ["Ga", 0.6667, 0.1667, 0.1499], ["Ga", 0.8333, 0.5, 0.1499], ["Ga", 0.0, 0.8333, 0.1499], ["Ga", 1.0, 0.3333, 0.1499], ["N", 0.0, 0.5, 0.1622], ["N", 0.1667, 0.8333, 0.1622], ["N", 0.0, 0.0, 0.1622], ["N", 0.1667, 0.3333, 0.1622], ["N", 0.3333, 0.6667, 0.1622], ["N", 0.3333, 0.1667, 0.1622], ["N", 0.5, 0.5, 0.1622], ["N", 0.6667, 0.8333, 0.1622], ["N", 0.5, 0.0, 0.1622], ["N", 0.6667, 0.3333, 0.1622], ["N", 0.8333, 0.6667, 0.1622], ["N", 0.8333, 0.1667, 0.1622], ["Ga", 0.0, 0.5, 0.1999], ["Ga", 0.1667, 0.8333, 0.1999], ["Ga", 0.0, 0.0, 0.1999], ["Ga", 0.1667, 0.3333, 0.1999], ["Ga", 0.3333, 0.6667, 0.1999], ["Ga", 0.3333, 0.1667, 0.1999], ["Ga", 0.5, 0.5, 0.1999], ["Ga", 0.6667, 0.8333, 0.1999], ["Ga", 0.5, 0.0, 0.1999], ["Ga", 0.6667, 0.3333, 0.1999], ["Ga", 0.8333, 0.6667, 0.1999], ["Ga", 0.8333, 0.1667, 0.1999], ["N", 0.1667, 0.6667, 0.2122], ["N", 0.3333, 1.0, 0.2122], ["N", 0.1667, 0.1667, 0.2122], ["N", 0.3333, 0.5, 0.2122], ["N", 0.5, 0.8333, 0.2122], ["N", 0.5, 0.3333, 0.2122], ["N", 0.6667, 0.6667, 0.2122], ["N", 0.8333, 1.0, 0.2122], ["N", 0.6667, 0.1667, 0.2122], ["N", 0.8333, 0.5, 0.2122], ["N", 0.0, 0.8333, 0.2122], ["N", 1.0, 0.3333, 0.2122], ["H", 0.3333, 1.0, 0.2319], ["H", 0.1667, 0.1667, 0.2319], ["H", 0.3333, 0.5, 0.2319], ["H", 0.5, 0.8333, 0.2319], ["H", 0.6667, 0.6667, 0.2319], ["H", 0.6667, 0.1667, 0.2319], ["H", 0.8333, 0.5, 0.2319], ["H", 0.0, 0.8333, 0.2319], ["H", 1.0, 0.3333, 0.2319], ["O", 0.622, 0.7562, 0.9673], ["Zr", 0.0706, 0.3371, 0.7813], ["Ba", 0.9437, 0.8178, 0.8758], ["O", 0.8004, 0.9852, 0.6983], ["O", 0.1847, 0.7384, 0.857], ["O", 0.1768, 0.655, 0.9149], ["Zr", 0.8505, 0.8279, 0.7107], ["O", 0.3004, 0.6534, 0.9631], ["Ba", 0.4468, 0.5471, 0.9434], ["O", 0.5866, 0.1486, 0.7528], ["O", 0.1081, 0.4161, 0.6095], ["O", 0.5276, 0.8209, 0.8528], ["O", 0.9583, 0.8131, 0.6144], ["Ba", 0.5388, 0.2605, 0.6003], ["O", 0.926, 0.3619, 0.8948], ["O", 0.6498, 0.8676, 0.6306], ["O", 0.1548, 0.8241, 0.5779], ["Zr", 0.6947, 0.0239, 0.604], ["O", 0.2553, 0.4584, 0.7665], ["O", 0.0806, 0.8923, 0.7979], ["O", 0.9645, 0.9841, 0.9634], ["O", 0.9429, 0.9607, 0.7452], ["O", 0.1757, 0.838, 0.9629], ["Ba", 0.7737, 0.4893, 0.6702], ["Ba", 0.4623, 0.3958, 0.8587], ["O", 0.6585, 0.7323, 0.7313], ["O", 0.5745, 0.2613, 0.8908], ["O", 0.9435, 0.2632, 0.752], ["O", 0.5325, 0.5922, 0.8941], ["O", 0.0219, 0.4606, 0.7999], ["Ba", 0.9848, 0.5905, 0.6033], ["O", 0.9056, 0.5631, 0.8708], ["Zr", 0.7519, 0.344, 0.8715], ["Ba", 0.7521, 0.9778, 0.9428], ["Zr", 0.0907, 0.5703, 0.8809], ["O", 0.4892, 0.9694, 0.9631], ["O", 0.4116, 0.0545, 0.6968], ["Zr", 0.1367, 0.9784, 0.601], ["O", 0.6722, 0.8621, 0.5768], ["Ba", 0.1798, 0.0771, 0.9395], ["Zr", 0.4867, 0.189, 0.7256], ["O", 0.3882, 0.2065, 0.9661], ["O", 0.1805, 0.3241, 0.5709], ["O", 0.0586, 0.9668, 0.695], ["Ba", 0.7238, 0.0073, 0.7466], ["O", 0.6735, 0.4007, 0.8414], ["Ba", 0.6317, 0.2222, 0.806], ["Zr", 0.1614, 0.0691, 0.8175], ["Ba", 0.268, 0.6227, 0.8234], ["O", 0.5662, 0.4179, 0.6407], ["O", 0.3281, 0.1985, 0.7426], ["Zr", 0.0269, 0.2093, 0.5984], ["Zr", 0.5855, 0.786, 0.8881], ["O", 0.368, 0.1803, 0.8152], ["O", 0.7464, 0.1946, 0.8496], ["Ba", 0.1461, 0.9213, 0.7483], ["O", 0.8738, 0.1359, 0.6249], ["O", 0.3086, 0.1279, 0.5768], ["O", 0.7502, 0.4994, 0.5684], ["O", 0.7937, 0.7707, 0.8356], ["Ba", 0.3409, 0.2149, 0.6602], ["O", 0.1221, 0.0527, 0.8547], ["O", 0.6511, 0.8654, 0.7922], ["O", 0.7874, 0.7196, 0.6769], ["O", 0.4813, 0.5717, 0.8197], ["O", 0.6655, 0.4948, 0.9782], ["Ba", 0.4003, 0.9764, 0.8728], ["O", 0.4913, 0.8371, 0.914], ["Ba", 0.9735, 0.2021, 0.86], ["Zr", 0.3192, 0.8246, 0.9397], ["O", 0.8486, 0.1806, 0.5763], ["Ba", 0.6863, 0.6823, 0.6037], ["Ba", 0.5854, 0.9818, 0.6721], ["O", 0.3315, 0.9812, 0.9176], ["Ba", 0.9018, 0.6037, 0.8202], ["O", 0.6396, 0.3613, 0.7114], ["Ba", 0.7932, 0.7461, 0.7727], ["Ba", 0.3651, 0.8409, 0.6106], ["Ba", 0.1685, 0.8265, 0.6749], ["Ba", 0.5298, 0.6236, 0.6639], ["O", 0.4758, 0.4994, 0.5762], ["O", 0.0976, 0.2052, 0.8061], ["O", 0.3653, 0.7235, 0.683], ["Ba", 0.3915, 0.5942, 0.7229], ["O", 0.1869, 0.3348, 0.9608], ["O", 0.0072, 0.0301, 0.5766], ["O", 0.3045, 0.6579, 0.5734], ["O", 0.9283, 0.7064, 0.7295], ["Zr", 0.307, 0.5045, 0.5918], ["Ba", 0.835, 0.4446, 0.7449], ["Ba", 0.1665, 0.4784, 0.6574], ["O", 0.534, 0.0231, 0.5772], ["O", 0.3835, 0.591, 0.6248], ["Ba", 0.4406, 0.3872, 0.7817], ["O", 0.7868, 0.9111, 0.8943], ["O", 0.5892, 0.087, 0.6267], ["Ba", 0.5756, 0.2051, 0.9395], ["O", 0.164, 0.4652, 0.8609], ["O", 0.2972, 0.3937, 0.689], ["O", 0.2558, 0.977, 0.6309], ["O", 0.1368, 0.149, 0.622], ["Ba", 0.0373, 0.4275, 0.944], ["Zr", 0.6246, 0.7697, 0.8246], ["Ba", 0.0995, 0.1905, 0.7183], ["O", 0.7157, 0.4742, 0.7826], ["O", 0.8163, 0.2191, 0.964], ["O", 0.023, 0.5928, 0.6508], ["Ba", 0.9135, 0.9636, 0.6518]]}, "definitions": "The barrier for holes is the channel's valence edge less the insulator's, and that for electrons is the insulator's conduction edge less the channel's. By our own rule, the glass's valence edge passes over one filled level for every 20 anions, which in oxides usually puts it 0.2 to 0.7 eV under the highest, and with nitrogen can put it further. Its conduction edge passes over up to as many empty levels that are spread over fewer than ten atoms.", "run_times": ["r²SCAN and HSE06 on the channel's crystal (4 atoms): 11 s on 16 vCPUs (Intel Xeon).", "melt, quench and vibrations of the glass with PET-MAD, 6 runs (92 atoms): 1,248 to 2,220 s each on 4 vCPUs (AMD EPYC, Intel Xeon).", "r²SCAN relaxation of the glass in the DFT code, 6 runs (92 atoms): 288 to 543 s each on 16 vCPUs (AMD EPYC, Intel Xeon).", "levels of the glass in the DFT code, once with HSE06 and twice with dielectric-dependent PBE0, 6 runs (92 atoms): 293 to 688 s each on 16 vCPUs (AMD EPYC, Intel Xeon).", "melt and quench of the insulator on the channel with PET-MAD, 10 runs (276 atoms): 887 to 1,829 s each on 16 vCPUs (AMD EPYC, Intel Xeon).", "r²SCAN relaxation of the stack in the DFT code, 10 runs (366 atoms): 358 to 1,946 s each on 16 vCPUs (AMD EPYC, Intel Xeon)."]}